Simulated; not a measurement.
{"formula": "La4ReBr5", "space_group": "C2/m", "property": "relaxed structure and formation energy", "method": {"name": "r²SCAN+rVV10", "program": "our DFT code"}, "notes": ["A learned potential took the relaxation's first steps, and DFT finished it. No distortion of lower symmetry was looked for, except any that an order of spins or orbitals brings, so the crystal may be unstable against one.", "The values with spin–orbit coupling rest on a further run, with no atom moved. All the others leave it out. In our tests on six compounds, our DFT code and VASP differed by 0.01 eV per atom on average in the coupling's effect on the formation energy.", "The hull is built from a list of measured and predicted phases of these elements, in the same method. Most of those were relaxed by a learned potential and then loosely by DFT, which in a few left the potential's cell as it was.", "In our tests the cohesive energies of 22 transition metals missed by 0.4 eV per atom on average, and a compound carries its elements' errors in proportion.", "The states at the Fermi level are averaged over about 0.1 eV.", "A label such as La1 counts that element's sites, in the structure's order.", "The formation energy is relative to double hcp La, hcp Re and solid Br₂.", "Our list of phases has no other structure of this formula, so none was compared."], "values": {"formation_energy_eV_per_atom": -1.539, "energy_above_hull_meV_per_atom": 49, "cohesive_energy_eV_per_atom": 4.77, "band_gap_eV": 0.0, "states_at_fermi_level_per_eV_per_atom": 0.48, "unenhanced_sommerfeld_coefficient_mJ_per_K2_per_mol_of_atoms": 1.12, "density_g_per_cm3": 5.54, "volume_Å3_per_atom": 34.22, "magnetic_order": "none", "formation_energy_with_spin_orbit_eV_per_atom": -1.529, "band_gap_with_spin_orbit_eV": 0.0, "states_at_fermi_level_with_spin_orbit_per_eV_per_atom": 0.35, "dimensions_of_bonding": 3, "is_polar": false, "nearest_neighbours_Å": {"La–Re": 2.63, "La–Br": 3.04}, "neighbours": {"La1": "1 Re at 2.63 Å, 5 Br (2 at 3.07, 2 at 3.13 and 1 at 3.32 Å) and 4 La (2 at 3.95 and 2 at 4.01 Å)", "La2": "2 Re at 2.99 Å, 4 Br (1 at 3.04, 1 at 3.13 and 2 at 3.25 Å) and 4 La (2 at 3.95 and 2 at 4.01 Å)", "Re": "6 La (2 at 2.63 and 4 at 2.99 Å, the nearest two 180° apart) [octahedron, uneven bonds]", "Br1": "4 La at 3.25 Å", "Br2": "3 La (1 at 3.04 and 2 at 3.07 Å)", "Br3": "4 La (3 at 3.13 and 1 at 3.32 Å)"}, "lowest_mixture_of_other_formulas": [{"formula": "LaBr", "space_group": "P6_3/mmc", "share_of_atoms": 0.4, "formation_energy_eV_per_atom": -1.605, "structure_is_by_analogy": true}, {"formula": "La2Br5", "space_group": "P2_1/m", "share_of_atoms": 0.35, "formation_energy_eV_per_atom": -2.213, "structure_is_from": "the Materials Project"}, {"formula": "La2Re2Br", "space_group": "P6_3/mmc", "share_of_atoms": 0.25, "formation_energy_eV_per_atom": -0.687, "structure_is_by_analogy": true}], "energy_above_that_mixture_meV_per_atom": 49}, "structure": {"cell": {"a": 18.656, "b": 4.293, "c": 9.002, "beta": 108.35}, "sites": [["La", "4i", 0.1483, 0, 0.0771], ["La", "4i", 0.4898, 0, 0.7636], ["Re", "2a", 0, 0, 0], ["Br", "2c", 0, 0, 0.5], ["Br", "4i", 0.3181, 0, 0.6655], ["Br", "4i", 0.3347, 0, 0.1631]], "relaxed_in": "r²SCAN+rVV10", "before_relaxation": {"source": "a calculated one from the Alexandria database", "space_group": "C2/m", "cell": {"a": 19.027, "b": 4.34, "c": 9.122, "beta": 105.97}, "sites": [["La", "4i", 0.1452, 0, 0.0822], ["La", "4i", 0.4975, 0, 0.7722], ["Re", "2a", 0, 0, 0], ["Br", "2c", 0, 0, 0.5], ["Br", "4i", 0.3297, 0, 0.6691], ["Br", "4i", 0.3307, 0, 0.1481]]}}, "notes_on_the_results": {"notes": ["Through its 5 Br, La1 shares edges with 4 La, and corners with 5 La (La–Br–La 80 to 179°). Through its 4 Br, La2 shares an edge with 1 La, and corners with 9 La (La–Br–La 80 to 180°). That count leaves out Re.", "No lower state came from starting with parallel or opposed spins. The relaxation ended with a net 0.09 μB in its cell of 10 atoms, which counts as only a trace, so the final run had no spin."], "on_the_method": {"known_error": "On compounds with a large volume per atom in our tests, it missed measured formation enthalpies by 0.06 eV per atom and volumes by 1.7% on average. Its competing phases and elements may have used any of our builds. Put on one zero, their energies agreed within 0.13 meV per atom in nine of ten, but about one magnetic run in fifty ended in another state."}}, "run_times": {"relaxation_and_ground_state": ["The learned potential PET-MAD, first guess at the structure, which DFT may not use (10 atoms): 14 s on 4 vCPUs (Intel Xeon).", "Our DFT code, r²SCAN+rVV10 single point, 14 runs: from 6 s (10 atoms, 64 k-points, light settings) to 1.7 min (20 atoms, 40 k-points, spin-polarised, light settings) on 4 vCPUs, summing to 8.4 min.", "Our DFT code, r²SCAN+rVV10 single point, 3 runs (spin-polarised, light settings): from 11 s (10 atoms, 60 k-points) to 23 s (20 atoms, 30 k-points) on 16 vCPUs, summing to 45 s.", "Our DFT code, r²SCAN+rVV10 single point (20 atoms, 40 k-points, spin-polarised, light settings): 3 s on one H100 GPU.", "Our DFT code, r²SCAN+rVV10 relaxation (10 atoms, 108 k-points, spin-polarised, 8 steps): 2.3 min on 4 vCPUs (Intel Xeon 6975P-C).", "Our DFT code, r²SCAN+rVV10 relaxation (10 atoms, 108 k-points, spin-polarised, 8 steps): 58 s on 16 vCPUs (AMD EPYC).", "Our DFT code, r²SCAN+rVV10 single point with band energies (10 atoms, 160 k-points, bands at 204 k-points): 70 s on 4 vCPUs (Intel Xeon 6975P-C).", "Our DFT code, r²SCAN+rVV10 single point with density of states (10 atoms, 80 k-points, 640-point k-mesh for the density of states): 20 s on 16 vCPUs (Intel Xeon).", "Our DFT code, r²SCAN+rVV10+SOC single point with density of states (10 atoms, 80 k-points, 640-point k-mesh for the density of states): 4.3 min on 16 vCPUs (Intel Xeon).", "Together these used 2.5 vCPU-hours and 3 s of an H100."]}}